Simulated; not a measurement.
{"subject": "A step of wet etching: the Si–C bond of SiF₃–CH(SiH₃)₂, attacked in water by water, with 3 further water molecules", "context": "The cluster is a free molecule that stands for one site of SiC or SiCO, with no lattice to hold it. The etchant is met in rinses and every aqueous bath. Clusters and etchants are crossed systematically, so this needn't be a workable etch, and one step's rate isn't a film's etch rate.", "cluster_smiles": "F[Si:1](F)(F)[CH:2]([SiH3])[SiH3]", "etchant_smiles": "[OH2:3]", "numbered_atoms": "1 is the centre, 2 leaves it, and 3 or an atom like it attacks. Protons on N, O, S and halogens are free to move, so the names are of the starting forms.", "total_charge": 0, "method": {"search": "A learned potential (OrbMol-v2), with a correction for the solvent that we fitted to DFT, searched at random for the complexes, intermediates and saddles, with protons passing directly or by way of the other molecules. It kept only paths on which the named etchant breaks the named bond, though a water may bind the centre too, and which leave the cluster's other bonds whole. So an attack by another of the molecules, on another bond or on a capping group may be faster. Most of that search ran on a quicker network that we taught to copy the potential, which then refined the lowest. All structures are closed shells, so no path by way of radicals, or of the solid's own electrons and holes, was searched.", "structures_and_vibrations": "B3LYP-D4 in PySCF, in a C-PCM continuum of water with SMD's radii (but at least 2 Å for metals), then converged the lowest candidates, followed each saddle downhill to both its ends by relaxations in short steps, and gave the vibrations, by differences of its forces. Its basis is def2-SVP on H to F, and def2-TZVP on heavier atoms without the main groups' f functions, with diffuse functions on N, chalcogens and halogens. Every structure, vibration and energy here is from DFT or beyond. ", "energies": "Final energies are single points by PySCF, in the def2-TZVPD basis with density fitting, in SMD's continuum of water at 25 °C, with SMD18's radii for Br and I and at least 2 Å for each metal. Elements past Kr have def2's scalar-relativistic core potentials, and there is no other relativity, no spin–orbit coupling and no counterpoise correction. The second continuum is C-PCM, with 1.2 times the van der Waals radii (1.32 Å for H, and at least 2.4 Å for metals) and no surface tensions. The values in a vacuum are on the same structures. There most ions with two or more negative charges don't bind their last electrons, which only the basis holds in. CCSD(T) is a composite estimate of its basis limit in a vacuum, with ωB97M-V's solvation energy added: Hartree–Fock in quadruple zeta, MP2's correlation extrapolated from triple and quadruple zeta (both by PySCF), and Psi4's DLPNO-CCSD(T) less its local MP2 in triple zeta, with its normal cut-offs, but for a tight one on pairs and looser ones on triples. The bases are jun-cc-pV(n+d)Z for H, B to F and Al to Cl, cc-pwCVnZ for the d block, and aug-cc-pwCVnZ less its highest diffuse shell for the heavier p block, with core potentials from Cu on. The d block's outer cores and the heavier p block's d shells are correlated, and other cores are frozen. On 14 small reactions of ours, the local approximation was 0.014 eV (0.6% of their mean size) from canonical CCSD(T) on average, and at most 0.04 eV (3%), and bound every complex a little too weakly.", "charges_and_bond_orders": "Charges, Wiberg's bond orders (both in intrinsic atomic orbitals) and frontier levels are ωB97M-V's in SMD. Atoms are numbered by their lines in that point's own structure, and angles are in degrees.", "free_energies": "A free energy adds to each method's energy the zero-point and thermal terms of a rigid rotor and harmonic oscillator, with Grimme's free-rotor entropy for soft modes, at 1 mol/L. Each state is the lowest arrangement that was found for it, with no symmetry number or entropy of conformers, so values are for one bond. Changes of conformer and of hydrogen bonds, the moves of protons away from an intermediate's centre or within the reactants' and products' complexes, and a metal's uptake of water are all taken to be fast.", "barriers_and_rates": "The barrier is the largest rise in free energy along the path, from the separate reactants, their complex, or any intermediate that is reached before that rise's top. B3LYP-D4, with estimated thermal terms, judges which minima off the path are so reached. But where such a minimum seemed deep enough to raise the barrier, and its way in lay within about 30 kJ/mol of that top, ωB97M-V at 25 °C settles it for all methods. Every method's barrier is along the path that is lowest by ωB97M-V, which needn't be its own lowest. Rates are Eyring's, with no tunnelling or recrossing. The continuum is that of pure water at 25 °C at every temperature, which is a rough stand-in for a hot or concentrated bath, and its own entropy is counted in the energy. Bringing molecules together costs a gas's entropy here, so a barrier from the separate reactants probably grows too fast with temperature, by roughly 15 kJ/mol in 100 K, and these rates give no reliable activation energy."}, "known_errors": "These calculations missed their check against measurements, in every method. On 31 measured rates of molecules in water, ωB97M-V's barriers are 13 kJ/mol (17%) off on average, which is over a hundredfold in rate. It orders 49 of 53 clearly different pairs of molecules' rates rightly, but its differences are about as far off as the measured ones are large. Against 19 etch rates of Si, Ge and their compounds, each taken as one site's barrier, it's 27 kJ/mol (30%) off, and orders only 16 of 21 clear pairs rightly, so it doesn't predict selectivities. Its 22 activation energies are 30 kJ/mol (51%) too low on average. No molecule tested an oxidation, fluoride's attack on Si, or any bond of Si or Ge but Si–O, and nothing tested HfO₂, ZrO₂, a low-k film or any III–V compound but AlN. In our own tests, three new searches in place of the one, with an earlier and less thorough way of following them up, moved 102 barriers by 4 kJ/mol (6%) on average, 13 of them by over 10, and by at most 26. Converging and vibrating the structures again in a triple-zeta basis on every atom moved 21 smaller cases' barriers by 1.2 kJ/mol (1.4%) on average, and by at most 4. The forces leave out the grid's response. Adding it, on a finer grid, moved 34 structures' free energies by 0.3 kJ/mol on average (0.4% of a typical barrier), and by at most 3.", "separate_reactants": {"about": "The zero of every level is the cluster alone at 1 mol/L, and the etchant together with its waters at 13.8 mol/L, which is pure water's 55.3 shared among such clusters, each in the continuum.", "cluster": {"centre": "Si2", "centre's_charge": 2.03, "centre's_neighbours": [{"atoms": "Si2–C5", "group": "CH(Si)(Si), which leaves", "length_ang": 1.813, "bond_order": 0.82, "charge": -1.34}, {"atoms": "Si2–F1", "group": "F", "length_ang": 1.596, "bond_order": 0.66, "charge": -0.57, "hydrogen_bonds_accepted": 0, "angle_from_the_leaving_atom": 113}, {"atoms": "Si2–F3", "group": "F", "length_ang": 1.597, "bond_order": 0.66, "charge": -0.57, "hydrogen_bonds_accepted": 0, "angle_from_the_leaving_atom": 114}, {"atoms": "Si2–F4", "group": "F", "length_ang": 1.598, "bond_order": 0.65, "charge": -0.57, "hydrogen_bonds_accepted": 0, "angle_from_the_leaving_atom": 113}], "highest_filled_eV": -11.212, "lowest_empty_eV": 0.813}, "etchant_with_its_waters": {"molecules": "4 H₂O", "highest_filled_eV": -11.552}}, "mechanism": "associative: the centre takes a new group, and the bond breaks afterwards", "lowest_path_found": [{"point": "the reactants' complex", "molecules": "Si₃CH₇F₃ + 4 H₂O", "free_energy_at_25_C_kJ_per_mol": {"ωB97M-V": 19.4, "PBE0-D3(BJ)": 21.9, "r²SCAN-D4": 19.0, "LC-ωPBE-D3(BJ)": 21.1, "ωB97M-V in C-PCM": 24.0}, "energy_without_thermal_terms_by_ωB97M-V_kJ_per_mol": -23.1, "centre": "Si2", "centre's_charge": 2.01, "centre's_neighbours": [{"atoms": "Si2–C5", "group": "CH(Si)(Si), which leaves", "length_ang": 1.813, "bond_order": 0.82, "charge": -1.32}, {"atoms": "Si2–F1", "group": "F", "length_ang": 1.596, "bond_order": 0.66, "charge": -0.56, "hydrogen_bonds_accepted": 0, "angle_from_the_leaving_atom": 115}, {"atoms": "Si2–F3", "group": "F", "length_ang": 1.595, "bond_order": 0.66, "charge": -0.56, "hydrogen_bonds_accepted": 0, "angle_from_the_leaving_atom": 115}, {"atoms": "Si2–F4", "group": "F", "length_ang": 1.603, "bond_order": 0.64, "charge": -0.57, "hydrogen_bonds_accepted": 0, "angle_from_the_leaving_atom": 111}], "imaginary_modes_counted_as_real_per_cm": ["5i"]}, {"point": "saddle 1", "what": "Between the two ends of its descents, Si2–O8 forms and Si2–O11 forms.", "unstable_mode_per_cm": "92i", "that_mode_mostly_changes": ["Si2–O8"], "free_energy_at_25_C_kJ_per_mol": {"ωB97M-V": 63.4, "PBE0-D3(BJ)": 77.2, "r²SCAN-D4": 68.5, "LC-ωPBE-D3(BJ)": 69.2, "ωB97M-V in C-PCM": 75.7}, "energy_without_thermal_terms_by_ωB97M-V_kJ_per_mol": 12.1, "centre": "Si2", "centre's_charge": 1.9, "centre's_neighbours": [{"atoms": "Si2–C5", "group": "CH(Si)(Si), which leaves", "length_ang": 1.876, "bond_order": 0.77, "charge": -1.28}, {"atoms": "Si2–F1", "group": "F", "length_ang": 1.671, "bond_order": 0.54, "charge": -0.59, "hydrogen_bonds_accepted": 1, "angle_from_the_leaving_atom": 98}, {"atoms": "Si2–F3", "group": "F", "length_ang": 1.635, "bond_order": 0.61, "charge": -0.59, "hydrogen_bonds_accepted": 0, "angle_from_the_leaving_atom": 151}, {"atoms": "Si2–F4", "group": "F", "length_ang": 1.636, "bond_order": 0.59, "charge": -0.6, "hydrogen_bonds_accepted": 0, "angle_from_the_leaving_atom": 106}, {"atoms": "Si2–O8", "group": "OH₂", "length_ang": 2.589, "bond_order": 0.12, "charge": -0.73, "hydrogen_bonds_accepted": 1, "angle_from_the_leaving_atom": 82}, {"atoms": "Si2–O11", "group": "OH₂", "length_ang": 2.041, "bond_order": 0.32, "charge": -0.67, "hydrogen_bonds_accepted": 0, "angle_from_the_leaving_atom": 87}]}, {"point": "intermediate 1", "what": "an adduct", "molecules": "Si₃CH₁₁O₂F₃ + 2 H₂O", "free_energy_at_25_C_kJ_per_mol": {"ωB97M-V": 34.6, "PBE0-D3(BJ)": 46.9, "r²SCAN-D4": 35.2, "LC-ωPBE-D3(BJ)": 38.0, "ωB97M-V in C-PCM": 42.0}, "energy_without_thermal_terms_by_ωB97M-V_kJ_per_mol": -27.4, "centre": "Si2", "centre's_charge": 1.87, "centre's_neighbours": [{"atoms": "Si2–C5", "group": "CH(Si)(Si), which leaves", "length_ang": 1.912, "bond_order": 0.69, "charge": -1.28}, {"atoms": "Si2–F1", "group": "F", "length_ang": 1.687, "bond_order": 0.52, "charge": -0.64, "hydrogen_bonds_accepted": 0, "angle_from_the_leaving_atom": 97}, {"atoms": "Si2–F3", "group": "F", "length_ang": 1.684, "bond_order": 0.51, "charge": -0.63, "hydrogen_bonds_accepted": 0, "angle_from_the_leaving_atom": 98}, {"atoms": "Si2–F4", "group": "F", "length_ang": 1.682, "bond_order": 0.53, "charge": -0.62, "hydrogen_bonds_accepted": 0, "angle_from_the_leaving_atom": 98}, {"atoms": "Si2–O8", "group": "OH₂", "length_ang": 1.99, "bond_order": 0.36, "charge": -0.68, "hydrogen_bonds_accepted": 0, "angle_from_the_leaving_atom": 177}, {"atoms": "Si2–O11", "group": "OH₂", "length_ang": 1.924, "bond_order": 0.39, "charge": -0.7, "hydrogen_bonds_accepted": 0, "angle_from_the_leaving_atom": 92}]}, {"point": "saddle 2", "what": "Between the two ends of its descents, Si2–C5 breaks and H20 moves from O8 to C5.", "unstable_mode_per_cm": "1016i", "that_mode_mostly_changes": ["C5–H20", "O8–H20"], "free_energy_at_25_C_kJ_per_mol": {"ωB97M-V": 143.6, "PBE0-D3(BJ)": 142.5, "r²SCAN-D4": 127.5, "LC-ωPBE-D3(BJ)": 144.2, "ωB97M-V in C-PCM": 154.0}, "energy_without_thermal_terms_by_ωB97M-V_kJ_per_mol": 102.0, "centre": "Si2", "centre's_charge": 1.98, "centre's_neighbours": [{"atoms": "Si2–C5", "group": "CH(Si)(Si), which leaves", "length_ang": 2.397, "bond_order": 0.26, "charge": -1.3}, {"atoms": "Si2–F1", "group": "F", "length_ang": 1.655, "bond_order": 0.55, "charge": -0.62, "hydrogen_bonds_accepted": 0, "angle_from_the_leaving_atom": 85}, {"atoms": "Si2–F3", "group": "F", "length_ang": 1.663, "bond_order": 0.54, "charge": -0.61, "hydrogen_bonds_accepted": 0, "angle_from_the_leaving_atom": 87}, {"atoms": "Si2–F4", "group": "F", "length_ang": 1.647, "bond_order": 0.58, "charge": -0.61, "hydrogen_bonds_accepted": 0, "angle_from_the_leaving_atom": 171}, {"atoms": "Si2–O8", "group": "OH₂", "length_ang": 1.835, "bond_order": 0.45, "charge": -0.75, "hydrogen_bonds_accepted": 0, "angle_from_the_leaving_atom": 75}, {"atoms": "Si2–O11", "group": "OH₂", "length_ang": 1.772, "bond_order": 0.51, "charge": -0.71, "hydrogen_bonds_accepted": 0, "angle_from_the_leaving_atom": 91}], "other_changing_bonds": [{"atoms": "C5–H20", "length_ang": 1.536, "bond_order": 0.29}, {"atoms": "O8–H20", "length_ang": 1.142, "bond_order": 0.48}], "other_imaginary_modes_counted_as_real_per_cm": ["84i"]}, {"point": "the products' complex", "molecules": "SiH₃O₂F₃ + Si₂CH₈ + 2 H₂O", "free_energy_at_25_C_kJ_per_mol": {"ωB97M-V": -56.7, "PBE0-D3(BJ)": -49.4, "r²SCAN-D4": -63.1, "LC-ωPBE-D3(BJ)": -56.6, "ωB97M-V in C-PCM": -44.3}, "energy_without_thermal_terms_by_ωB97M-V_kJ_per_mol": -104.8, "centre": "Si2", "centre's_charge": 2.03, "centre's_neighbours": [{"atoms": "Si2–C5", "group": "CH₂(Si)(Si), which leaves", "length_ang": 4.148, "bond_order": 0, "charge": -1.08}, {"atoms": "Si2–F1", "group": "F", "length_ang": 1.675, "bond_order": 0.52, "charge": -0.65, "hydrogen_bonds_accepted": 0}, {"atoms": "Si2–F3", "group": "F", "length_ang": 1.688, "bond_order": 0.52, "charge": -0.65, "hydrogen_bonds_accepted": 0}, {"atoms": "Si2–F4", "group": "F", "length_ang": 1.634, "bond_order": 0.6, "charge": -0.6, "hydrogen_bonds_accepted": 0}, {"atoms": "Si2–O8", "group": "OH", "length_ang": 1.655, "bond_order": 0.73, "charge": -0.91, "hydrogen_bonds_accepted": 0}, {"atoms": "Si2–O11", "group": "OH₂", "length_ang": 1.729, "bond_order": 0.55, "charge": -0.72, "hydrogen_bonds_accepted": 0}], "imaginary_modes_counted_as_real_per_cm": ["120i"]}], "barrier": {"at_25_C_kJ_per_mol": {"ωB97M-V": 143.6, "PBE0-D3(BJ)": 142.5, "r²SCAN-D4": 127.5, "LC-ωPBE-D3(BJ)": 144.2, "ωB97M-V in C-PCM": 154.0}, "range_over_the_methods_kJ_per_mol": 26.5, "that_range_as_percent_of_ωB97M-V's_barrier": 18, "by_ωB97M-V_it_runs": "from the separate reactants to saddle 2", "its_parts_by_ωB97M-V_kJ_per_mol": {"energy_in_a_vacuum": 160.3, "the_continuum": -58.3, "zero_point_energy": -4.6, "thermal_enthalpy": -1.5, "minus_T_times_entropy": 47.7}, "the_same_rise_by_the_structures'_B3LYP-D4_kJ_per_mol": 163.8}, "rates": [{"celsius": 25, "barrier_by_ωB97M-V_kJ_per_mol": 143.6, "log10_of_the_rate_per_second_in_pure_water": {"ωB97M-V": -12.4, "PBE0-D3(BJ)": -12.2, "r²SCAN-D4": -9.5, "LC-ωPBE-D3(BJ)": -12.5, "ωB97M-V in C-PCM": -14.2}}, {"celsius": 80, "barrier_by_ωB97M-V_kJ_per_mol": 153.0, "log10_of_the_rate_per_second_in_pure_water": {"ωB97M-V": -9.8, "PBE0-D3(BJ)": -9.6, "r²SCAN-D4": -7.4, "LC-ωPBE-D3(BJ)": -9.8, "ωB97M-V in C-PCM": -11.3}}, {"celsius": 160, "barrier_by_ωB97M-V_kJ_per_mol": 166.6, "log10_of_the_rate_per_second_in_pure_water": {"ωB97M-V": -7.1, "PBE0-D3(BJ)": -7.0, "r²SCAN-D4": -5.2, "LC-ωPBE-D3(BJ)": -7.2, "ωB97M-V in C-PCM": -8.4}}], "another_path": {"mechanism": "associative: the centre takes a new group, and the bond breaks afterwards", "points": ["the reactants' complex", {"point": "saddle 3", "what": "Between the two ends of its descents, Si2–O10 forms.", "unstable_mode_per_cm": "132i", "that_mode_mostly_changes": ["Si2–O10"], "free_energy_at_25_C_kJ_per_mol": {"ωB97M-V": 28.1, "PBE0-D3(BJ)": 32.1, "r²SCAN-D4": 28.5, "LC-ωPBE-D3(BJ)": 30.8, "ωB97M-V in C-PCM": 34.6}, "energy_without_thermal_terms_by_ωB97M-V_kJ_per_mol": -23.7, "centre": "Si2", "centre's_charge": 1.96, "centre's_neighbours": [{"atoms": "Si2–C5", "group": "CH(Si)(Si), which leaves", "length_ang": 1.834, "bond_order": 0.8, "charge": -1.3}, {"atoms": "Si2–F1", "group": "F", "length_ang": 1.606, "bond_order": 0.65, "charge": -0.57, "hydrogen_bonds_accepted": 0, "angle_from_the_leaving_atom": 121}, {"atoms": "Si2–F3", "group": "F", "length_ang": 1.608, "bond_order": 0.64, "charge": -0.57, "hydrogen_bonds_accepted": 0, "angle_from_the_leaving_atom": 120}, {"atoms": "Si2–F4", "group": "F", "length_ang": 1.636, "bond_order": 0.59, "charge": -0.6, "hydrogen_bonds_accepted": 0, "angle_from_the_leaving_atom": 102}, {"atoms": "Si2–O10", "group": "OH₂", "length_ang": 2.347, "bond_order": 0.2, "charge": -0.72, "hydrogen_bonds_accepted": 1, "angle_from_the_leaving_atom": 85}]}, {"point": "intermediate 2", "what": "an adduct", "molecules": "Si₃CH₉OF₃ + 3 H₂O", "free_energy_at_25_C_kJ_per_mol": {"ωB97M-V": 16.7, "PBE0-D3(BJ)": 18.0, "r²SCAN-D4": 11.0, "LC-ωPBE-D3(BJ)": 13.4, "ωB97M-V in C-PCM": 25.6}, "energy_without_thermal_terms_by_ωB97M-V_kJ_per_mol": -33.8, "centre": "Si2", "centre's_charge": 1.93, "centre's_neighbours": [{"atoms": "Si2–C5", "group": "CH(Si)(Si), which leaves", "length_ang": 1.865, "bond_order": 0.74, "charge": -1.31}, {"atoms": "Si2–F1", "group": "F", "length_ang": 1.693, "bond_order": 0.52, "charge": -0.65, "hydrogen_bonds_accepted": 0, "angle_from_the_leaving_atom": 95}, {"atoms": "Si2–F3", "group": "F", "length_ang": 1.639, "bond_order": 0.62, "charge": -0.59, "hydrogen_bonds_accepted": 0, "angle_from_the_leaving_atom": 121}, {"atoms": "Si2–F4", "group": "F", "length_ang": 1.723, "bond_order": 0.47, "charge": -0.62, "hydrogen_bonds_accepted": 1, "angle_from_the_leaving_atom": 93}, {"atoms": "Si2–O11", "group": "OH₂", "length_ang": 1.737, "bond_order": 0.57, "charge": -0.72, "hydrogen_bonds_accepted": 0, "angle_from_the_leaving_atom": 121}]}, {"point": "saddle 4", "what": "Between the two ends of its descents, H23 moves from O10 to O9.", "unstable_mode_per_cm": "358i", "that_mode_mostly_changes": ["O10–H23", "O9–H23"], "free_energy_at_25_C_kJ_per_mol": {"ωB97M-V": 19.1, "PBE0-D3(BJ)": 18.1, "r²SCAN-D4": 9.7, "LC-ωPBE-D3(BJ)": 14.3, "ωB97M-V in C-PCM": 29.7}, "energy_without_thermal_terms_by_ωB97M-V_kJ_per_mol": -26.6, "centre": "Si2", "centre's_charge": 1.92, "centre's_neighbours": [{"atoms": "Si2–C5", "group": "CH(Si)(Si), which leaves", "length_ang": 1.871, "bond_order": 0.73, "charge": -1.31}, {"atoms": "Si2–F1", "group": "F", "length_ang": 1.704, "bond_order": 0.51, "charge": -0.65, "hydrogen_bonds_accepted": 0, "angle_from_the_leaving_atom": 94}, {"atoms": "Si2–F3", "group": "F", "length_ang": 1.643, "bond_order": 0.61, "charge": -0.59, "hydrogen_bonds_accepted": 0, "angle_from_the_leaving_atom": 120}, {"atoms": "Si2–F4", "group": "F", "length_ang": 1.741, "bond_order": 0.45, "charge": -0.62, "hydrogen_bonds_accepted": 1, "angle_from_the_leaving_atom": 92}, {"atoms": "Si2–O10", "group": "OH", "length_ang": 1.704, "bond_order": 0.63, "charge": -0.79, "hydrogen_bonds_accepted": 1, "angle_from_the_leaving_atom": 121}], "other_changing_bonds": [{"atoms": "O9–H23", "length_ang": 1.169, "bond_order": 0.46}, {"atoms": "O10–H23", "length_ang": 1.247, "bond_order": 0.37}]}, {"point": "intermediate 3", "what": "an adduct", "molecules": "Si₃CH₈OF₃⁻ + H₃O⁺ + 2 H₂O", "free_energy_at_25_C_kJ_per_mol": {"ωB97M-V": 17.1, "PBE0-D3(BJ)": 16.7, "r²SCAN-D4": 11.1, "LC-ωPBE-D3(BJ)": 13.2, "ωB97M-V in C-PCM": 29.8}, "energy_without_thermal_terms_by_ωB97M-V_kJ_per_mol": -38.8, "centre": "Si2", "centre's_charge": 1.92, "centre's_neighbours": [{"atoms": "Si2–C5", "group": "CH(Si)(Si), which leaves", "length_ang": 1.874, "bond_order": 0.72, "charge": -1.31}, {"atoms": "Si2–F1", "group": "F", "length_ang": 1.743, "bond_order": 0.45, "charge": -0.62, "hydrogen_bonds_accepted": 1, "angle_from_the_leaving_atom": 92}, {"atoms": "Si2–F3", "group": "F", "length_ang": 1.644, "bond_order": 0.6, "charge": -0.6, "hydrogen_bonds_accepted": 0, "angle_from_the_leaving_atom": 119}, {"atoms": "Si2–F4", "group": "F", "length_ang": 1.714, "bond_order": 0.5, "charge": -0.65, "hydrogen_bonds_accepted": 0, "angle_from_the_leaving_atom": 94}, {"atoms": "Si2–O11", "group": "OH", "length_ang": 1.697, "bond_order": 0.66, "charge": -0.84, "hydrogen_bonds_accepted": 1, "angle_from_the_leaving_atom": 122}], "imaginary_modes_counted_as_real_per_cm": ["75i"]}, {"point": "saddle 5", "what": "Between the two ends of its descents, Si2–C5 breaks, H24 moves from O10 to C5 and H25 moves from O11 to O10.", "unstable_mode_per_cm": "764i", "that_mode_mostly_changes": ["C5–H24", "O10–H24"], "free_energy_at_25_C_kJ_per_mol": {"ωB97M-V": 152.6, "PBE0-D3(BJ)": 149.0, "r²SCAN-D4": 133.5, "LC-ωPBE-D3(BJ)": 157.6, "ωB97M-V in C-PCM": 163.7}, "energy_without_thermal_terms_by_ωB97M-V_kJ_per_mol": 104.8, "centre": "Si2", "centre's_charge": 2.04, "centre's_neighbours": [{"atoms": "Si2–C5", "group": "CH(Si)(Si), which leaves", "length_ang": 2.589, "bond_order": 0.2, "charge": -1.34}, {"atoms": "Si2–F1", "group": "F", "length_ang": 1.612, "bond_order": 0.62, "charge": -0.57, "hydrogen_bonds_accepted": 0, "angle_from_the_leaving_atom": 81}, {"atoms": "Si2–F3", "group": "F", "length_ang": 1.61, "bond_order": 0.62, "charge": -0.57, "hydrogen_bonds_accepted": 0, "angle_from_the_leaving_atom": 83}, {"atoms": "Si2–F4", "group": "F", "length_ang": 1.639, "bond_order": 0.58, "charge": -0.61, "hydrogen_bonds_accepted": 0, "angle_from_the_leaving_atom": 175}, {"atoms": "Si2–O9", "group": "OH", "length_ang": 1.61, "bond_order": 0.82, "charge": -0.91, "hydrogen_bonds_accepted": 0, "angle_from_the_leaving_atom": 88}], "other_changing_bonds": [{"atoms": "C5–H24", "length_ang": 1.583, "bond_order": 0.27}, {"atoms": "O10–H24", "length_ang": 1.13, "bond_order": 0.53}, {"atoms": "O10–H25", "length_ang": 1.041, "bond_order": 0.62}, {"atoms": "O11–H25", "length_ang": 1.496, "bond_order": 0.21}]}, "the products' complex"], "barrier_at_25_C_kJ_per_mol": {"ωB97M-V": 152.6, "PBE0-D3(BJ)": 149.0, "r²SCAN-D4": 133.5, "LC-ωPBE-D3(BJ)": 157.6, "ωB97M-V in C-PCM": 163.7}}, "a_third_path": {"mechanism": "associative: the centre takes a new group, and the bond breaks afterwards", "points": ["the reactants' complex", "saddle 3", "intermediate 2", {"point": "saddle 6", "what": "Between the two ends of its descents, Si2–C5 breaks and H20 moves from O11 to C5.", "unstable_mode_per_cm": "1246i", "that_mode_mostly_changes": ["C5–H20"], "free_energy_at_25_C_kJ_per_mol": {"ωB97M-V": 159.7, "PBE0-D3(BJ)": 157.1, "r²SCAN-D4": 144.9, "LC-ωPBE-D3(BJ)": 158.0, "ωB97M-V in C-PCM": 172.2}, "energy_without_thermal_terms_by_ωB97M-V_kJ_per_mol": 112.4, "centre": "Si2", "centre's_charge": 1.96, "centre's_neighbours": [{"atoms": "Si2–C5", "group": "CH₂(Si)(Si), which leaves", "length_ang": 2.07, "bond_order": 0.44, "charge": -1.27}, {"atoms": "Si2–F1", "group": "F", "length_ang": 1.691, "bond_order": 0.51, "charge": -0.62, "hydrogen_bonds_accepted": 0, "angle_from_the_leaving_atom": 86}, {"atoms": "Si2–F3", "group": "F", "length_ang": 1.68, "bond_order": 0.52, "charge": -0.63, "hydrogen_bonds_accepted": 0, "angle_from_the_leaving_atom": 86}, {"atoms": "Si2–F4", "group": "F", "length_ang": 1.637, "bond_order": 0.6, "charge": -0.6, "hydrogen_bonds_accepted": 0, "angle_from_the_leaving_atom": 113}, {"atoms": "Si2–O11", "group": "OH", "length_ang": 1.642, "bond_order": 0.78, "charge": -0.92, "hydrogen_bonds_accepted": 0, "angle_from_the_leaving_atom": 128}], "other_changing_bonds": [{"atoms": "C5–H20", "length_ang": 1.357, "bond_order": 0.43}]}, "the products' complex"], "barrier_at_25_C_kJ_per_mol": {"ωB97M-V": 159.7, "PBE0-D3(BJ)": 157.1, "r²SCAN-D4": 144.9, "LC-ωPBE-D3(BJ)": 158.0, "ωB97M-V in C-PCM": 172.2}}, "net_reaction": {"about": "That bond's reaction with the neutral reagent, between separate molecules in the continuum with no explicit water, each at 1 mol/L but for water, which is pure. Against eight measured equilibria, ωB97M-V's net reactions are 28 kJ/mol (109%) too favourable for the four in which HF replaces a borate's OH, and 6 (47%) off on average for the rest.", "smiles": "F[Si](F)(F)C([SiH3])[SiH3] + O >> O[Si](F)(F)F + [SiH3]C[SiH3]", "free_energy_at_25_C_kJ_per_mol": {"ωB97M-V": -83.0, "PBE0-D3(BJ)": -77.7, "r²SCAN-D4": -87.9, "LC-ωPBE-D3(BJ)": -75.1, "CCSD(T)": -85.4, "ωB97M-V in C-PCM": -87.7}, "energy_without_thermal_terms_by_ωB97M-V_kJ_per_mol": -66.2}, "starts_in_the_search": 8564, "doubts": ["Some of these results are doubtful; see the notes after them."], "series": ["SiF₃ bound to a bridging C, in which what changes is the group that leaves", "SiF₃–CH(SiH₃)₂ with each etchant"], "structures_ang": {"the separate cluster": ["F -2.246 0.383 -1.869", "Si -1.217 0.992 -0.812", "F -0.746 2.385 -1.434", "F -2.096 1.377 0.466", "C 0.151 -0.126 -0.408", "Si 1.601 0.713 0.488", "Si -0.382 -1.702 0.511", "H 0.547 -0.469 -1.385", "H 2.512 -0.337 1.004", "H 1.081 1.512 1.625", "H 2.333 1.600 -0.446", "H 0.677 -2.722 0.339", "H -0.549 -1.396 1.952", "H -1.665 -2.212 -0.031"], "the reactants' complex": ["F -2.788 0.463 -1.508", "Si -1.372 -0.066 -2.020", "F -1.489 -1.655 -2.097", "F -1.303 0.402 -3.551", "C 0.054 0.547 -1.082", "Si 0.034 2.407 -0.722", "Si 1.730 0.014 -1.796", "O -1.863 -1.301 0.985", "O 1.658 -0.280 2.208", "O -0.867 0.748 2.512", "O 0.657 -2.372 0.731", "H -0.010 0.059 -0.093", "H 0.073 3.165 -1.997", "H 1.236 2.741 0.078", "H -1.187 2.784 0.028", "H 2.113 0.934 -2.896", "H 2.745 0.093 -0.720", "H 1.666 -1.367 -2.329", "H -2.528 -1.822 1.460", "H -1.619 -0.563 1.598", "H 2.239 0.252 1.643", "H 1.398 -1.057 1.654", "H -1.080 0.743 3.457", "H 0.077 0.454 2.457", "H 0.716 -3.222 1.193", "H -0.291 -2.099 0.810"], "saddle 1": ["F -1.007 1.640 0.696", "Si -0.492 0.075 0.978", "F 0.596 0.583 2.088", "F -1.714 -0.376 1.968", "C -0.917 -0.632 -0.707", "Si -1.344 0.658 -2.012", "Si -2.297 -1.915 -0.620", "O 1.696 0.703 -0.255", "O 1.227 3.377 0.099", "O 3.686 -0.663 1.125", "O 0.484 -1.678 1.355", "H -0.047 -1.183 -1.104", "H -0.293 1.692 -2.166", "H -2.637 1.322 -1.713", "H -1.491 -0.030 -3.324", "H -1.947 -3.003 0.332", "H -3.583 -1.309 -0.198", "H -2.489 -2.527 -1.960", "H 1.699 1.688 -0.167", "H 1.766 0.533 -1.206", "H 0.335 3.148 0.417", "H 1.659 3.800 0.856", "H 3.237 -1.450 1.466", "H 2.981 -0.171 0.645", "H 0.848 -1.762 2.254", "H 0.043 -2.521 1.154"], "intermediate 1": ["F -2.312 0.394 0.535", "Si -0.846 0.016 -0.209", "F 0.607 -0.727 -0.624", "F -1.582 -0.428 -1.655", "C -0.378 1.804 -0.697", "Si -1.398 2.482 -2.107", "Si 1.447 2.063 -0.987", "O -1.311 -1.818 0.408", "O 0.700 -3.542 0.871", "O 1.709 -1.456 2.366", "O -0.074 0.222 1.541", "H -0.624 2.451 0.166", "H -2.858 2.287 -1.907", "H -1.184 3.952 -2.249", "H -1.028 1.879 -3.415", "H 1.750 3.513 -1.172", "H 1.925 1.378 -2.217", "H 2.282 1.601 0.153", "H 1.174 -3.815 0.069", "H -1.912 -1.858 1.170", "H 2.605 -1.207 2.090", "H 0.455 -4.369 1.319", "H -0.570 -2.465 0.575", "H 0.645 -0.427 1.859", "H -0.714 0.340 2.262", "H 1.492 -2.271 1.856"], "saddle 2": ["F -0.751 -2.195 -0.438", "Si 0.053 -1.446 0.799", "F 0.895 -0.515 1.890", "F -0.208 -2.661 1.880", "C 0.731 0.126 -0.878", "Si 1.587 1.604 -0.149", "Si 1.177 -0.184 -2.661", "O 1.624 -2.112 0.125", "O -3.191 -0.164 -0.674", "O -1.468 1.544 2.699", "O -1.408 -0.508 1.151", "H -0.345 0.355 -0.955", "H 2.917 1.238 0.412", "H 1.853 2.674 -1.159", "H 0.795 2.249 0.931", "H 2.645 -0.382 -2.825", "H 0.794 0.948 -3.552", "H 0.507 -1.403 -3.191", "H 2.397 -2.023 0.711", "H 1.489 -1.147 -0.472", "H -2.753 0.052 -1.514", "H -3.753 0.604 -0.482", "H -1.369 1.304 3.635", "H -0.710 2.122 2.508", "H -2.121 -0.375 0.432", "H -1.387 0.298 1.777"], "the products' complex": ["F -0.614 -2.855 0.453", "Si -0.088 -1.947 1.759", "F 0.307 -0.933 3.049", "F -0.671 -3.064 2.799", "C 0.600 0.595 -1.446", "Si 1.901 1.284 -0.291", "Si 0.972 0.700 -3.277", "O 1.476 -2.041 1.226", "O -2.641 -0.827 -0.845", "O -1.400 1.630 2.195", "O -1.186 -0.716 1.242", "H -0.349 1.125 -1.254", "H 3.158 0.497 -0.380", "H 2.220 2.693 -0.649", "H 1.437 1.269 1.120", "H 2.236 -0.012 -3.602", "H 1.121 2.116 -3.704", "H -0.122 0.088 -4.078", "H 2.119 -1.571 1.777", "H 0.433 -0.465 -1.189", "H -2.200 -0.362 -1.576", "H -3.479 -0.352 -0.714", "H -1.682 1.648 3.125", "H -0.530 2.064 2.188", "H -1.767 -0.782 0.394", "H -1.250 0.216 1.677"], "saddle 3": ["F 2.667 1.121 0.921", "Si 1.997 -0.318 0.676", "F 2.801 -1.170 -0.424", "F 2.600 -1.057 2.006", "C 0.194 -0.576 0.892", "Si -0.429 -0.005 2.585", "Si -0.349 -2.356 0.559", "O -2.383 0.875 -1.379", "O -0.404 -0.325 -2.840", "O 1.385 0.860 -1.259", "O -0.540 2.735 -0.499", "H -0.357 0.035 0.162", "H -1.890 0.231 2.491", "H 0.240 1.255 2.998", "H -0.174 -1.040 3.617", "H 0.459 -3.306 1.362", "H -0.196 -2.688 -0.878", "H -1.777 -2.500 0.939", "H -3.072 1.322 -1.893", "H -1.816 1.601 -1.019", "H -1.199 0.029 -2.366", "H -0.438 -1.286 -2.717", "H 0.795 0.365 -1.900", "H 2.147 1.166 -1.775", "H -0.494 2.864 0.460", "H 0.233 2.168 -0.719"], "intermediate 2": ["F -0.986 0.502 -2.399", "Si 0.104 0.829 -1.146", "F 0.633 2.154 -1.953", "F 1.023 1.347 0.216", "C 1.012 -0.794 -1.285", "Si 0.201 -2.121 -0.229", "Si 2.855 -0.687 -0.944", "O -1.368 1.280 2.375", "O 1.212 0.603 2.857", "O -3.703 0.457 -0.774", "O -1.285 0.978 -0.114", "H 0.892 -1.158 -2.321", "H 0.201 -1.734 1.204", "H -1.204 -2.350 -0.653", "H 0.942 -3.403 -0.358", "H 3.456 0.547 -1.512", "H 3.145 -0.722 0.513", "H 3.539 -1.853 -1.564", "H -1.514 2.202 2.640", "H -0.464 1.042 2.713", "H 1.297 -0.359 2.947", "H 1.345 0.774 1.904", "H -4.024 1.010 -1.505", "H -3.798 -0.456 -1.092", "H -1.278 1.145 0.922", "H -2.232 0.766 -0.441"], "saddle 4": ["F 1.819 -0.520 1.874", "Si 0.404 -0.932 1.018", "F 0.215 -2.239 1.995", "F -1.140 -1.322 0.315", "C 1.277 -1.099 -0.628", "Si 1.271 0.533 -1.554", "Si 0.642 -2.499 -1.703", "O -2.965 0.004 -1.159", "O -2.275 1.671 0.703", "O -0.287 0.550 1.497", "O 0.995 2.430 2.853", "H 2.345 -1.300 -0.429", "H 1.969 0.392 -2.861", "H -0.115 0.988 -1.827", "H 1.964 1.590 -0.774", "H -0.571 -2.106 -2.465", "H 1.685 -2.872 -2.697", "H 0.325 -3.714 -0.911", "H -2.639 0.248 -2.040", "H -2.298 -0.625 -0.806", "H -2.013 2.542 0.359", "H -2.619 1.130 -0.086", "H -1.317 1.117 1.083", "H 0.269 1.197 2.022", "H 1.209 2.171 3.764", "H 1.851 2.663 2.458"], "intermediate 3": ["F 1.193 -0.743 -1.350", "Si -0.505 -1.011 -1.640", "F -0.073 -1.907 -2.950", "F -2.151 -1.188 -2.087", "C -0.729 -1.853 0.019", "Si -1.139 -0.614 1.366", "Si 0.701 -2.957 0.524", "O -0.613 3.601 1.200", "O 0.740 2.508 -0.713", "O 2.608 0.979 0.152", "O -0.650 0.669 -1.822", "H -1.626 -2.495 -0.045", "H -2.381 0.135 1.046", "H -0.040 0.366 1.550", "H -1.345 -1.312 2.664", "H 1.252 -3.723 -0.623", "H 0.232 -3.943 1.536", "H 1.807 -2.184 1.145", "H 0.191 2.923 0.041", "H -0.951 2.939 1.825", "H 0.164 1.790 -1.170", "H 1.523 1.993 -0.294", "H -1.402 4.065 0.876", "H 2.535 0.793 1.102", "H -1.543 0.964 -2.057", "H 2.202 0.203 -0.294"], "saddle 5": ["F 3.096 -0.348 0.740", "Si 2.215 -1.588 0.207", "F 2.250 -1.837 -1.383", "F 3.333 -2.732 0.561", "C 0.633 0.352 -0.454", "Si 1.873 1.517 -1.156", "Si -0.534 -0.549 -1.552", "O -1.534 -1.430 1.654", "O 1.031 -2.178 1.125", "O -1.074 2.363 0.158", "O -2.694 1.076 1.618", "H 0.523 0.318 0.637", "H 3.046 0.897 -1.833", "H 1.257 2.390 -2.201", "H 2.410 2.433 -0.111", "H -1.935 -0.028 -1.511", "H -0.081 -0.393 -2.963", "H -0.664 -2.010 -1.296", "H -2.100 -2.047 1.161", "H -1.602 -1.726 2.578", "H 0.128 -1.793 1.231", "H -3.575 0.991 1.222", "H -1.523 2.730 -0.624", "H -0.368 1.546 -0.175", "H -1.790 1.885 0.742", "H -2.319 0.160 1.627"], "saddle 6": ["F -1.023 -0.254 -1.604", "Si 0.104 -1.437 -1.171", "F 1.112 -2.618 -0.529", "F -0.727 -2.565 -2.017", "C -0.598 -1.179 0.759", "Si 0.124 -1.755 2.434", "Si -2.132 -0.082 0.961", "O 1.323 0.610 0.838", "O 0.526 2.823 -0.370", "O 1.088 1.826 -2.923", "O 1.368 -0.684 -1.900", "H -0.991 -2.176 0.469", "H 1.517 -2.229 2.284", "H -0.722 -2.849 2.967", "H 0.091 -0.618 3.384", "H -2.615 -0.205 2.364", "H -3.233 -0.509 0.069", "H -1.796 1.342 0.728", "H 1.037 1.470 0.397", "H 0.449 -0.324 0.639", "H 2.170 0.363 0.429", "H -0.415 2.974 -0.178", "H 0.978 3.638 -0.098", "H 0.838 2.283 -2.089", "H 0.336 1.961 -3.520", "H 1.191 0.193 -2.324"]}, "notes_on_the_results": {"doubts": ["For the products' complex: a further imaginary mode of 120i cm⁻¹ remained, though it was pushed along that mode and relaxed again."]}, "run_times": ["search by a learned potential (OrbMol-v2) plus a model of solvation (26 atoms): 693 s on 32 vCPUs (Intel Xeon).", "convergence of saddles, with the descents to their ends, by B3LYP-D4 in C-PCM water, in PySCF, 7 runs (26 atoms): 466 to 1,031 s each on 8 vCPUs (AMD EPYC).", "relaxation of the lowest candidates by B3LYP-D4 in C-PCM water, in PySCF, 8 runs (26 atoms): 152 to 505 s each on 8 vCPUs (AMD EPYC, Intel Xeon).", "vibrations by B3LYP-D4 in C-PCM water, in PySCF, 13 runs (14 to 26 atoms): 126 to 1,032 s each on 16 vCPUs (AMD EPYC, Intel Xeon).", "def2-TZVPD single points in PySCF, in four functionals in SMD water, and in ωB97M-V also in C-PCM and a vacuum, 17 runs (3 to 26 atoms): 18 to 988 s each on 4 vCPUs (AMD EPYC, Intel Xeon).", "search by a learned potential (OrbMol-v2) plus a model of solvation, 4 runs (11 to 14 atoms): 22 to 287 s each on 16 vCPUs (AMD EPYC).", "relaxation of the lowest candidates by B3LYP-D4 in C-PCM water, in PySCF, 5 runs (3 to 14 atoms): 16 to 133 s each on 4 vCPUs (AMD EPYC).", "vibrations by B3LYP-D4 in C-PCM water, in PySCF, 4 runs (3 to 12 atoms): 7 to 235 s each on 4 vCPUs (AMD EPYC, Intel Xeon).", "search by a learned potential (OrbMol-v2) plus a model of solvation, 2 runs (3 to 6 atoms): 10 to 93 s each on 4 vCPUs (AMD EPYC)."]}